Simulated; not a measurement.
{"formula": "VWMoCr", "space_group": "F-43m", "property": "magnetic ground state among collinear orders", "method": {"name": "r²SCAN", "program": "dft", "known_error": "On metals of V to Ni other than oxides and halides in our tests, it told rightly whether a magnet has a net moment or is an antiferromagnet in 82 of 96, made strong magnets' net moments 14% too large on average, and gave moments to 13 of 22 that have no magnetic order. Its competing phases and elements may have used any of our builds. Put on one zero, their energies agreed within 0.13 meV per atom in nine of ten, but about one magnetic run in fifty ended in another state."}, "notes": ["The moments are spins alone, and a site's is that within a sphere whose radius is about 0.4 of its atom's shortest bond.", "The values with spin–orbit coupling rest on a further run, with no atom moved and the spins started along c. All the others leave it out.", "The polarisation is averaged over about 0.1 eV.", "Moments that are too large can reverse the polarisation's sign, as they do in iron.", "r²SCAN puts the magnetic metals Cr, Fe and Co too low in energy beside many of their compounds, so one that has been made can seem unstable, most of all where that element is among its competing phases.", "In our tests r²SCAN made most magnetic metals' net moments too large, a few by over half. A weak moment can be several times too large, and even a large one may not be real."], "caution": "Some of these results are doubtful; see the notes after them.", "structure": {"cell": {"a": 6.106}, "sites": [["V", "4a", 0, 0, 0], ["W", "4b", 0.5, 0.5, 0.5], ["Mo", "4c", 0.25, 0.25, 0.25], ["Cr", "4d", 0.75, 0.75, 0.75]], "relaxed_in": "r²SCAN", "starting_structure": "a calculated one from the Alexandria database"}, "values": {"magnetic_order": "ferrimagnetic", "kind_of_order_is_decided_in_this_method": true, "net_moment_μB_per_formula_unit": 0.45, "magnetisation_T": 0.092, "site_moments_μB": {"V": -0.85, "W": -0.29, "Mo": 0.31, "Cr": 1.37}, "spin_polarisation_at_fermi_level_percent": 17, "with_spin_orbit": {"sizes_of_spin_moments_μB": {"V": 0.85, "W": 0.29, "Mo": 0.3, "Cr": 1.35}, "net_spin_moment_μB_per_formula_unit": 0.43}, "without_it_on_the_same_k_points": {"sizes_of_spin_moments_μB": {"V": 0.85, "W": 0.29, "Mo": 0.3, "Cr": 1.35}, "net_spin_moment_μB_per_formula_unit": 0.42}, "list_of_orders": [{"order": "the ground state's order (spins opposed in all of the Cr–V pairs at 2.64 Å)", "energy_meV_per_magnetic_atom": 0}, {"order": "no moments", "energy_meV_per_magnetic_atom": 9.3}]}, "ground_state": {"method": "r²SCAN", "program": "dft", "energy_above_hull_meV_per_atom": 96}, "notes_on_the_results": {"notes": ["By their coarse meshes of k-points, the list's energies can be several meV off.", "Spins are opposed in all of the Cr–V pairs at 2.64 Å.", "This is the lowest state found from 14 collinear starts. The list's distances and energies, per V or Cr atom, are from rougher runs with fewer k-points, on the structure relaxed from parallel spins. Some spins of a parallel start turned over by themselves, so there is no relaxed parallel state to compare with."]}}